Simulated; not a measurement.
{"formula": "Ti2AlN", "space_group": "P6_3/mmc", "property": "sound speeds, the Debye temperature, and rough estimates of the thermal conductivity", "method": {"name": "Christoffel's equation for sound, starting from the crystal as relaxed in optB86b-vdW", "program": "VASP 6.6.1", "run_in": "optB86b-vdW", "by_quantity": ["Debye temperature, longitudinal speed of sound, transverse speed of sound: optB86b-vdW, from the elastic constants"], "in_general": "The elastic constants, from strained cells in the ground state's own method, give the speeds and the Debye temperature. Cahill's model gives the conductivity of a glass, and Slack's formula a rough one for the crystal, with no scattering calculated and the anharmonicity guessed from Poisson's ratio. In our test on 51 measured crystals, with r²SCAN's elastic constants, Slack's was typically off by a factor of 2.6, either way. The ground state's own program gives the stresses. Our own scripts fit the elastic constants to them, and apply the published formulas."}, "structure": {"cell": {"a": 2.978, "c": 13.579}, "sites": [["Ti", "4f", "1/3", "2/3", 0.5854], ["Al", "2c", "1/3", "2/3", 0.25], ["N", "2a", 0, 0, 0]], "relaxed_in": "optB86b-vdW", "starting_structure": "a calculated one from the Materials Project"}, "values": {"longitudinal_sound_speed_of_a_polycrystal_in_km/s": 8.61, "shear_sound_speed_of_a_polycrystal_in_km/s": 5.28, "Debye_mean_of_the_sound_speeds_in_km/s": 5.82, "highest_sound_speed_in_any_direction_in_km/s": 8.74, "lowest_sound_speed_in_any_direction_in_km/s": 4.93, "acoustic_impedance_of_a_polycrystal_in_MRayl": 37.5, "Debye_temperature_from_the_elastic_constants_in_K": 736, "least_lattice_thermal_conductivity_at_300_K_by_Cahill's_model_in_W/(m_K)": 1.41, "lattice_thermal_conductivity_at_300_K_by_Slack's_formula_in_W/(m_K)": null}, "notes_on_the_results": {"notes": ["Sound, from the elastic constants by VASP's optB86b-vdW: in a polycrystal 8.61 km/s lengthwise and 5.28 in shear, from a bulk modulus of 161 GPa, a shear modulus of 121 GPa and a density of 4.35 g/cm³. Its acoustic impedance is 37.5 MRayl.", "The three waves' speeds in km/s are 8.57, 5.47 and 5.34 along a; 8.21, 5.47 and 5.47 along c. Over all directions they range from 4.93 to 8.74.", "Debye temperature: 736 K, from a mean speed of 5.82 km/s, which is over the single crystal's directions and weights the slowest waves most.", "Cahill's model gives 1.41 W/(m K) at 300 K for the conductivity that its lattice would have as a glass, which is roughly the least that it could have.", "In optB86b-vdW it is a metal, whose electrons carry and scatter heat, so Slack's estimate is left out."]}, "run_times": {"this_calculation": ["The learned potential PET-OMat, finite-difference Hessian to precondition DFT's relaxation, 4 runs (8 atoms): 9 to 15 s each on 4 vCPUs (AMD EPYC), summing to 52 s.", "VASP, optB86b-vdW relaxation in a fixed cell for the elastic constants, 4 runs (8 atoms, 2,645 k-points, 3 steps): 4.9 to 31 min each on 16 vCPUs, summing to 70 min.", "Together these used 19 vCPU-hours."]}}